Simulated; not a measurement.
{"formula": "Sr3In(BO3)3", "space_group": "R-3", "property": "surface energy and band edges", "of": {"face": "(1 1 -2 0)", "termination": "SrO, with Sr at 0.76 Å beneath it as cut"}, "method": {"name": "r²SCAN on a slab, with HSE06 for the band edges that are marked so", "program": "dft", "known_error": "In our tests on ten faces, ionisation energies were on average 0.4 eV off in HSE06 and 0.8 in r²SCAN, and up to 1.1 and 1.7 too low (MgO), and seven faces' affinities 0.3 and 0.4 eV off on average, and up to 0.9 and 1.2; the surface energy is untested."}, "notes": ["The band edges are the crystal's own, and leave out the face's states in the gap.", "The cut isn't flat, but goes round some atoms.", "The cut breaks 27.8 Sr–O (2.49 to 2.83 Å) bonds per nm², for the two new faces together.", "The slab is bare and stoichiometric. A learned potential (PET-OMat) chose its cut and starting positions, from which r²SCAN relaxed it, with its middle held. A reconstruction may have been missed.", "The remaining notes are on the crystal's structure and ground state.", "The gap in r²SCAN is typically 20 to 30% too narrow, by our tests."], "caution": "Some of these results are doubtful; see the notes after them.", "structure": {"cell": {"a": 12.188, "c": 9.195}, "sites": [["Sr", "18f", 0.0398, 0.4696, 0.3071], ["In", "3a", 0, 0, 0], ["In", "3b", 0, 0, 0.5], ["B", "18f", 0.0566, 0.1944, 0.2348], ["O", "18f", 0.0055, 0.2634, 0.1825], ["O", "18f", 0.0327, 0.8768, 0.1457], ["O", "18f", 0.0518, 0.1711, 0.383]], "relaxed_in": "r²SCAN", "starting_structure": "a calculated one from the Materials Cloud three-dimensional crystals database, as copied in the data set Massive Atomic Diversity", "slab": {"atoms": 96, "thickness_A": 18.3, "surface_cell": {"a": 7.68, "b": 9.19, "gamma": 66.5}}}, "values": {"surface_energy_J_per_m2": 0.98, "ionisation_energy_eV": 4.37, "electron_affinity_eV": -0.14, "ionisation_energy_hse06_eV": 5.18, "electron_affinity_hse06_eV": -0.45, "filled_surface_states_above_valence_top_eV": 0.4, "tensile_surface_stress_averaged_over_directions_N_per_m": 0.4, "outer_atoms_move_out_from_slab_middle_A": {"Sr": -0.2, "O": -0.01}}, "ground_state": {"method": "r²SCAN", "program": "dft", "energy_above_hull_meV_per_atom": 0, "magnetic_order": "none"}, "notes_on_the_results": {"notes": ["Relaxing moves Sr atoms by up to 1.3 Å, so the values are of a face that has rearranged, and may no longer end as it was cut.", "The slab's lowest empty level lies 0.8 eV below the crystal's conduction band. It isn't counted as a state of the face, since it is bound by under 0.7 eV, if at all, and so probably spreads into the vacuum."]}, "run_times": {"this_property": ["The learned potential PET-OMat, first guess at the structure, which DFT may not use (32 atoms): 13 s on 4 vCPUs (AMD EPYC).", "The learned potential PET-OMat, screening and relaxations of candidate slabs, 6 runs: from 11 s (at most 128 atoms) to 19 min (at most 128 atoms, 12 faces) on 16 vCPUs (AMD EPYC), summing to 40 min.", "r²SCAN relaxation in a fixed cell, 6 runs (cell with vacuum): from 34 s (64 atoms, 6 k-points, 6 steps) to 3.1 min (256 atoms, 3 k-points, 6 steps) on 16 vCPUs (AMD EPYC), summing to 10 min.", "r²SCAN single point, 12 runs: from 11 s (32 atoms, 128 k-points) to 11 min (160 atoms, 36 k-points, cell with vacuum) on 16 vCPUs (AMD EPYC), summing to 26 min.", "r²SCAN single point, 3 runs (32 atoms): from 18 s (30 k-points) to 21 s (36 k-points) on 4 vCPUs (AMD EPYC), summing to 57 s.", "r²SCAN single point with band energies, 3 runs (cell with vacuum): from 64 s (96 atoms, 9 k-points, bands at 17 k-points) to 6.2 min (160 atoms, 16 k-points, bands at 14 k-points) on 16 vCPUs (AMD EPYC), summing to 13 min.", "r²SCAN single point with band energies (32 atoms, 3×3×3 k-mesh, bands at 1 k-point): 13 s on 4 vCPUs (AMD EPYC).", "HSE06 single point with band energies (32 atoms, 3×3×3 k-mesh, bands at 3 k-points): 42 s on 16 vCPUs (AMD EPYC).", "HSE06 single point, 2 runs (cell with vacuum): 70 s (64 atoms, 4 k-points) and 3.9 min (160 atoms, 2 k-points) on 16 vCPUs (AMD EPYC).", "Together these used 25 vCPU-hours.", "These runs were for 3 cuts of its faces together."]}}